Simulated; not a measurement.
{"fragment": "cyclo[C(CH2CH3)CH2CH2CH2CH2]", "formula": "C7H13", "face": "CoSi₂(110)", "about": "Part of a network of reactions for the thermal atomic layer deposition of CoSi2 on itself. The slab was cut from the crystal at rev-vdW-DF2's lattice (a = 5.349 Å), and is 7.6 Å thick, with its lowest 60% of atoms held and Co and Si outermost. In rev-vdW-DF2 its surface energy is 16% above that of the lowest face that was tried, (111), at chemical potentials midway between those of the film's equilibria with its two neighbouring solids. In rev-vdW-DF2's tests of this slab with Cl, CO and an adatom, a finer k-mesh than the energies' moved an energy of adsorption by up to 0.03 eV (1.8%), a wider cell (where the site was the same) by 0.02 eV (1.3%), and more held layers by 0.03 eV (1.8%), where the percentages are of those energies' mean size.", "method": "Plane-wave PAW DFT. rev-vdW-DF2 made the structures and vibrations, from starts that learned potentials proposed, and r²SCAN+rVV10, optB88-vdW and RPBE are single points on those structures. optB88-vdW is close kin to rev-vdW-DF2, so their agreement shows little, and RPBE has no dispersion, so it binds large fragments too weakly. A star marks what is adsorbed. Each fragment is alone in its cell on a clean face, where a film that grows is crowded and rough. Energies are electronic, with no zero-point energy unless they say so. The slab is Co30Si60, with its lowest 54 atoms held, in a cell of 1.21 nm² by 25 Å, with a dipole correction. Its k-mesh is 2×2 shifted for structures and 3×3 shifted for energies, which are extrapolated from a Gaussian smearing of 0.2 eV. Each energy had a search for lower electronic states. rev-vdW-DF2's also tested for a magnet, and the other methods have spin only where it found one. Free molecules and solids were relaxed in rev-vdW-DF2 too, in cells and meshes of their own, and each method has one cutoff for them and the slab. Atoms count as bonded within 1.22 times the sum of their covalent radii plus 0.1 Å, and hollows of different stacking aren't told apart. Wavenumbers are with the slab held still, so by the reduced mass the stretch of a bond to one of its atoms is too low, by up to about half where that atom is much the lighter.", "search": "The learned potential PET-MAD relaxed 112 starts, which were made by docking it at random sites. It then tried 96 changes to the lowest. Another learned potential relaxed 144 more starts. DFT relaxed 5 of the proposed structures.", "known_errors": ["Against 9 binding energies of H, O and small molecules on Ru, Rh and Ir, derived from measurements, the mean absolute error was 0.33 eV (29% of the mean size) in rev-vdW-DF2, 0.49 (43%) in r²SCAN+rVV10, 0.33 (29%) in optB88-vdW and 0.29 (25%) in RPBE. In rev-vdW-DF2, all of them were too strong. RPBE's error is mostly that of NH₃ and two alkanes, which it binds too weakly or not at all. In rev-vdW-DF2, 7 differences between them of over 0.2 eV (0.61 on average) were 25% off, and 100% had the right sign. So rev-vdW-DF2 missed our pass mark (0.2 eV and 25%, with differences under 50% off and 85% right in sign). Trends between faces are barely tested. No measured case had a halogen, a precursor or a large ligand, or was on Mo or a compound.", "A random 75 early fragments were searched again, about three times as hard and from another seed. In rev-vdW-DF2 that found a state over 0.1 eV lower (3% of a mean formation energy) in 6 of them, by at most 0.8 eV. The larger ones among them had had about 50 to 65 starts on PET-MAD, where later ones have 112."], "formation_energy_eV": {"reaction": "7 CH4(g) → cyclo[C(CH2CH3)CH2CH2CH2CH2]* + 7.5 H2(g)", "rev-vdW-DF2": 4.61, "r²SCAN+rVV10": 5.22, "optB88-vdW": 4.52, "RPBE": 6.96, "range": "2.44 eV, 46% of their mean size (0.70 eV without RPBE)", "signs": "agree"}, "in_rev-vdW-DF2": {"bonded": "C to 1 Si", "bonds_to_the_slab_Å": {"C8–Si(s)": [2.0]}, "own_bonds_Å": {"C1–C5": 1.53, "C5–C8": 1.54, "C8–C9": 1.55, "C9–C12": 1.52, "C12–C15": 1.53, "C8–C18": 1.56, "C15–C18": 1.54}, "bader_charge_e": -0.55, "bader_charges_e": {"C1": 0.03, "C5": 0.04, "C8": -0.54, "C9": 0.02, "C12": 0.03, "C15": 0.04, "C18": 0.01}, "work_function_eV": {"clean": 5.09, "with_it": 4.5}, "largest_move_of_a_slab_atom_Å": 0.28, "poses_and_their_eV_above_it_on_the_structures_mesh": [["C to 1 Si", 0.0], ["C to 1 Si", 0.02], ["C to 1 Si", 0.06]], "structure_Å": "C1 0.00 0.00 3.92; H2 -0.04 1.09 4.07; H3 -0.63 -0.46 4.69; H4 1.04 -0.31 4.10; C5 -0.46 -0.34 2.50; H6 -1.46 0.12 2.33; H7 0.22 0.17 1.79; C8 -0.56 -1.84 2.15; C9 -1.71 -2.52 2.93; H10 -2.71 -2.35 2.49; H11 -1.75 -2.09 3.95; C12 -1.31 -3.98 3.03; H13 -1.48 -4.48 2.03; H14 -1.90 -4.57 3.74; C15 0.18 -3.91 3.33; H16 0.72 -4.84 3.08; H17 0.32 -3.74 4.41; C18 0.69 -2.69 2.53; H19 1.23 -3.04 1.63; H20 1.42 -2.10 3.10; Si(s) -0.96 -2.03 0.19"}, "run_times": ["a search for a fragment's poses with the learned potential PET-MAD (110 atoms): 766 s on 16 vCPUs (Intel Xeon).", "relaxations with a learned potential, and not DFT (110 atoms): 26 s on one shared H100.", "rev-vdW-DF2 relaxation of a slab, 6 runs (90 to 110 atoms): 25 to 443 s each on 16 vCPUs (AMD EPYC, Intel Xeon).", "rev-vdW-DF2 single point on a slab, with a search for lower electronic states, 3 runs (90 to 110 atoms): 59 to 470 s each on 16 vCPUs (AMD EPYC, Intel Xeon).", "r²SCAN+rVV10 single point on a slab, with a search for lower electronic states, 2 runs (90 to 110 atoms): 132 to 140 s each on 16 vCPUs (AMD EPYC).", "optB88-vdW single point on a slab, with a search for lower electronic states, 2 runs (90 to 110 atoms): 57 to 154 s each on 16 vCPUs (AMD EPYC, Intel Xeon).", "RPBE single point on a slab, with a search for lower electronic states, 2 runs (90 to 110 atoms): 38 to 123 s each on 16 vCPUs (AMD EPYC).", "rev-vdW-DF2 force constants of an adsorbate by finite differences in the DFT code, 4 runs (110 atoms): 453 to 892 s each on 16 vCPUs (AMD EPYC, Intel Xeon)."]}